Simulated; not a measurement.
{"formula": "Sr3Ag2Fe2O5Se2", "space_group": "I4/mmm", "property": "magnetic ground state among collinear orders", "method": {"name": "r²SCAN", "program": "dft", "known_error": "On insulators without a U in our tests, it told rightly whether a magnet has a net moment or is an antiferromagnet in 124 of 135, missed measured ordered moments by 0.4 μB on average, and gave an order to 9 of 22 that really have none. Its competing phases and elements may have used one too. Put on one zero, their energies agreed within 0.13 meV per atom in nine of ten, but about one magnetic run in fifty ended in another state."}, "notes": ["The moments are spins alone, and a site's is that within a sphere whose radius is about 0.4 of its atom's shortest bond."], "caution": "Some of these results are doubtful; see the notes after them.", "structure": {"cell": {"a": 3.986, "c": 28.394}, "sites": [["Ag", "4d", 0, 0.5, 0.25], ["Sr", "2a", 0, 0, 0], ["Sr", "4e", 0, 0, 0.1296], ["Fe", "4e", 0, 0, 0.4345], ["O", "2b", 0, 0, 0.5], ["O", "8g", 0, 0.5, 0.074], ["Se", "4e", 0, 0, 0.3178]], "relaxed_in": "r²SCAN", "starting_structure": "a calculated one from the Open Quantum Materials Database"}, "values": {"magnetic_order": "antiferromagnetic", "kind_of_order_is_decided_in_this_method": true, "net_moment_μB_per_formula_unit": 0.0, "site_moments_μB": {"Fe": [3.59, -3.59]}, "list_of_orders": [{"order": "the ground state's order (spins opposed in all of the Fe–Fe pairs at 3.78 Å, all at 4.00 Å and half at 10.78 Å)", "energy_meV_per_magnetic_atom": -355}, {"order": "spins opposed in all of the Fe–Fe pairs at 3.78 Å, half at 4.00 Å and half at 10.78 Å", "energy_meV_per_magnetic_atom": -258}, {"order": "spins opposed in none of the Fe–Fe pairs at 3.78 Å, all at 4.00 Å and half at 10.78 Å", "energy_meV_per_magnetic_atom": -244}, {"order": "spins opposed in all of the Fe–Fe pairs at 3.78 Å, none at 4.00 Å and all at 10.78 Å", "energy_meV_per_magnetic_atom": -145}, {"order": "parallel spins", "energy_meV_per_magnetic_atom": 0}]}, "ground_state": {"method": "r²SCAN", "program": "dft", "energy_above_hull_meV_per_atom": 0}, "notes_on_the_results": {"notes": ["By their coarse meshes of k-points, the list's energies can be several meV off.", "Spins are opposed in all of the Fe–Fe pairs at 3.72 Å and in all at 3.99 Å. The pairs that O bridges at over 140° are Fe–O–Fe at 3.72 Å (180°) and 3.99 Å (166°), all opposed.", "This is the lowest state found from nine collinear starts. The list's distances and energies, per Fe, are from rougher runs with fewer k-points, on the structure relaxed from parallel spins. With the two compared states relaxed and with the full k-points, this state lies 364 meV per Fe below parallel spins. The list leaves out further states, from −144 up. In the list, the states at −145 and 0 are metals.", "Without a U, the gap in r²SCAN of a compound with moments on an open d shell can be several times too narrow."]}}